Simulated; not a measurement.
{"formula": "Y3Rh2AuIn3", "space_group": "P-62m", "property": "relaxed structure and formation energy", "method": {"name": "r²SCAN", "program": "dft", "known_error": "On alloys and other crystals with few anions or none in our tests, it missed measured formation enthalpies by 0.05 eV per atom and volumes by 1.5% on average. Its competing phases and elements may have used any of our builds. Put on one zero, their energies agreed within 0.13 meV per atom in nine of ten, but about one magnetic run in fifty ended in another state."}, "notes": ["A learned potential took the relaxation's first steps, and DFT finished it. No distortion of lower symmetry was looked for, except any that an order of spins or orbitals brings, so the crystal may be unstable against one.", "The values with spin–orbit coupling rest on a further run, with no atom moved. All the others leave it out.", "The hull is built from a list of measured and predicted phases of these elements, in the same method. Most of those were relaxed by a learned potential and then loosely by DFT, which in a few left the potential's cell as it was.", "In our tests the cohesive energies of 22 transition metals missed by 0.4 eV per atom on average, and a compound carries its elements' errors in proportion.", "The states at the Fermi level are averaged over about 0.1 eV.", "The formation energy is relative to hcp Y (ferromagnetic in r²SCAN, unlike the real metal; the moments lower that metal by about 40 meV per Y atom), fcc Rh, fcc Au and tetragonal In.", "Our list of phases has no other structure of this formula, so none was compared."], "structure": {"cell": {"a": 7.602, "c": 3.907}, "sites": [["Y", "3f", 0.4083, 0, 0], ["Rh", "2d", "1/3", "2/3", 0.5], ["Au", "1a", 0, 0, 0], ["In", "3g", 0.7327, 0, 0.5]], "relaxed_in": "r²SCAN", "before_relaxation": {"source": "a calculated one from the Open Quantum Materials Database", "space_group": "P-62m", "cell": {"a": 7.645, "c": 3.939}, "sites": [["Y", "3f", 0.4076, 0, 0], ["Rh", "2d", "1/3", "2/3", 0.5], ["Au", "1a", 0, 0, 0], ["In", "3g", 0.7316, 0, 0.5]]}}, "values": {"formation_energy_eV_per_atom": -0.817, "energy_above_hull_meV_per_atom": 43, "cohesive_energy_eV_per_atom": 4.58, "band_gap_eV": 0.0, "states_at_fermi_level_per_eV_per_atom": 0.7, "unenhanced_sommerfeld_coefficient_mJ_per_K2_per_mol_of_atoms": 1.65, "density_g_per_cm3": 8.61, "volume_Å3_per_atom": 21.73, "magnetic_order": "none", "formation_energy_with_spin_orbit_eV_per_atom": -0.826, "band_gap_with_spin_orbit_eV": 0.0, "states_at_fermi_level_with_spin_orbit_per_eV_per_atom": 0.71, "dimensions_of_bonding": 3, "is_polar": false, "nearest_neighbours_Å": {"Au–In": 2.82, "Rh–In": 2.82, "Y–Rh": 3.02}, "neighbours": {"Y": "4 Rh at 3.02 Å, 1 Au at 3.10 Å and 6 In (2 at 3.15 and 4 at 3.36 Å)", "Rh": "3 In at 2.82 Å and 6 Y at 3.02 Å", "Au": "6 In at 2.82 Å and 3 Y at 3.10 Å", "In": "2 Au at 2.82 Å, 2 Rh at 2.82 Å and 6 Y (2 at 3.15 and 4 at 3.36 Å)"}, "shortest_distances_of_other_pairs_Å": {"In–In": 3.52, "Y–Y": 3.91, "Rh–Rh": 3.91, "Au–Au": 3.91}, "lowest_mixture_of_other_formulas": [{"formula": "Y3RhAu2In3", "space_group": "P-62m", "share_of_atoms": 0.5, "formation_energy_eV_per_atom": -0.881, "structure_is_from": "OQMD"}, {"formula": "YRhIn", "space_group": "Pnma", "share_of_atoms": 0.5, "formation_energy_eV_per_atom": -0.839, "structure_is_by_analogy": true}], "energy_above_that_mixture_meV_per_atom": 43}, "notes_on_the_results": {"notes": ["No lower state came from starting with parallel or opposed spins."]}, "run_times": {"relaxation_and_ground_state": ["The learned potential PET-MAD, first guess at the structure, which DFT may not use (9 atoms): 14 s on 4 vCPUs (AMD EPYC).", "r²SCAN single point, 9 runs (9 atoms): from 9 s (225 k-points, light settings) to 49 s (225 k-points, spin-polarised, light settings) on 4 vCPUs, summing to 3.6 min.", "r²SCAN single point, 3 runs (18 atoms, spin-polarised, light settings): from 11 s (5×5×5 k-mesh) to 40 s (162 k-points) on 16 vCPUs, summing to 68 s.", "r²SCAN relaxation (9 atoms, 250 k-points, 4 steps): 20 s on 4 vCPUs (AMD EPYC).", "r²SCAN single point with band energies (9 atoms, 250 k-points, bands at 128 k-points): 13 s on 16 vCPUs (AMD EPYC).", "r²SCAN single point with density of states (9 atoms, 128 k-points, 1,024-point k-mesh for the density of states): 70 s on 4 vCPUs (Intel Xeon).", "r²SCAN+SOC single point with density of states (9 atoms, 128 k-points, 1,024-point k-mesh for the density of states): 18 s on 16 vCPUs (AMD EPYC).", "Together these used 48 vCPU-minutes."]}}